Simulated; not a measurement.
{"formula": "CoGa2F9", "space_group": "C2/m", "property": "magnetic ordering temperature, exchange couplings and magnons", "method": {"name": "r²SCAN+U (U = 2.3 eV on Co) fit to collinear orders' energies, with a classical Monte Carlo", "program": "The DFT code and UppASD 6.0.2", "known_error": "On oxides and fluorides with a U it was mostly too low, and came within a quarter of the measured ordering temperature for 7 of 9 in our first test but only 1 of 11 in a second, where it gave 0.1 to 2 times the measured one, and it was far too high for a ferromagnetic iodide."}, "notes": ["These values belong to the calculated collinear order, which may well not be the real one, and another order would have others.", "The couplings are from the energies of collinear orders, with the relaxed crystal held. 17 runs were made, in cells of up to 48 atoms. The k-meshes have 16 to 32 points.", "The model leaves out anisotropy, which can hold a collinear order against a small gain.", "The Curie–Weiss temperature is much rougher than an ordering temperature, and can have the wrong sign where couplings compete.", "A coupling's neighbours are the number of such pairs that an atom of its first site has, on average.", "With the same couplings, quantum spins S would have mean-field and Curie–Weiss temperatures (S + 1)/S times as large as these classical ones.", "With a U the couplings and magnons may still be too strong. Classical spins order too low, which can hide that in the temperature.", "The remaining notes are on the crystal's structure and ground state.", "In our tests on five chlorides and bromides, the gap in r²SCAN with a U was up to 1.5 eV too narrow. We have tested no fluoride, whose gap may be several eV too narrow.", "r²SCAN+U can choose the wrong magnetic order, or give one to a crystal that really has none.", "With a U, an order of the d orbitals can distort a crystal far more than it really does."], "caution": "Some of these results are doubtful; see the notes after them.", "values": {"neel_temperature_K": null, "mean_field_temperature_K": null, "curie_weiss_temperature_K": -47, "model_keeps_the_order": false, "magnon_bandwidth_meV": null, "mean_spins_with_what_they_induce_μB": {"Co": 4.0}, "chief_couplings": [{"pair": "Co–Co", "distance_Å": 5.34, "neighbours": 4, "spins": "opposed", "J_meV": -2.18}, {"pair": "Co–Co", "distance_Å": 5.34, "neighbours": 2, "spins": "parallel", "J_meV": -1.53}, {"pair": "Co–Co", "distance_Å": 6.54, "neighbours": 2, "spins": "parallel", "J_meV": -0.09}, {"pair": "Co–Co", "distance_Å": 8.42, "neighbours": 4, "spins": "opposed", "J_meV": -0.06}, {"pair": "Co–Co", "distance_Å": 8.45, "neighbours": 4, "spins": "parallel", "J_meV": -0.02}]}, "structure": {"cell": {"a": 9.239, "b": 5.349, "c": 6.539, "beta": 90.27}, "sites": [["Co", "2a", 0, 0, 0], ["Ga", "4i", 0.3324, 0, 0.3348], ["F", "2d", 0, 0.5, 0.5], ["F", "4f", 0.25, 0.25, 0.5], ["F", "4i", 0.1554, 0, 0.1797], ["F", "8j", 0.0939, 0.2539, 0.8373]], "relaxed_in": "r²SCAN+U (U = 2.3 eV on Co)", "starting_structure": "a calculated one, made by putting other elements into a structure from the Materials Project or the Crystallography Open Database and relaxing it with the learned potential PET-OMat"}, "ground_state": {"method": "r²SCAN+U", "program": "dft", "energy_above_hull_meV_per_atom": 37, "magnetic_order": "antiferromagnetic"}, "notes_on_the_results": {"notes": ["They are fitted to E = −Σ J e·e over pairs of unit vectors, so a positive J favours parallel spins. There are 6 couplings, out to 9.2 Å, which take in those of longer bonds. Of the couplings, 1 is too small to tell from none, and taken as none. The fit has no separate term for one bond within that reach. The fit misses the energies by 0.01 meV per spin, where those energies span 9.0 meV per spin.", "All of one atom's couplings add up to: Co +5.65 meV. In such a sum each counts as positive where it favours this order. In the model, parallel spins lie 9.0 meV per spin above this order, with the structure held.", "Cooled in UppASD, the model ends in a spiral or canted state, 0.25 meV per spin below this order. That gain is 8.2% of the cooled state's energy. In that state the Co–Co pairs at 5.34 Å that are parallel in this order have a mean cosine of 0.00, and the Co–Co pairs at 5.34 Å that are opposed in this order have a mean cosine of −0.71.", "In a classical Monte Carlo (UppASD) the cooled state orders at 5.8 K, against 24 K in mean field. Since that state isn't the collinear order that was calculated, neither of its temperatures is given as a value. In one direction its order has next to no stiffness, since its layers or chains are hardly coupled or since couplings cancel, and a lone layer or chain of such spins never quite orders. So the Monte Carlo's figure is only an estimate: the temperature at which the order spreads across the finite sample that was simulated, or across one of its layers. Whether and where the real crystal orders would depend on its anisotropy and on quantum fluctuations, which are left out.", "The remaining notes are on the crystal's structure and ground state.", "The crystal's relaxation began in space group P-3m1 with 12 atoms in the primitive cell, and didn't keep that symmetry."]}, "run_times": {"this_property": ["r²SCAN+U single point, 17 runs (spin-polarised): from 10 s (24 atoms, 32 k-points) to 44 s (48 atoms, 16 k-points) on 16 vCPUs (AMD EPYC), summing to 7.6 min.", "UppASD, classical Heisenberg Monte Carlo temperature scan with the model's ground state (2 spins and 16 couplings per cell, supercells of some thousands of spins): 25 s on 16 vCPUs (AMD EPYC).", "Together these used 2.1 vCPU-hours."]}}